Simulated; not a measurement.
{"formula": "Ba4Y2Fe2O11", "space_group": "Pmc2_1", "property": "orbital make-up of the electronic states", "method": {"name": "r²SCAN+U (U = 2.5 eV on Fe), with Löwdin's projections of the states", "program": "our DFT code", "known_error": "In our tests on eleven compounds of Cr to Ni, VASP's U, which acts on other orbitals than our DFT code's, gave the d states 1 to 9 points more of the valence edge, in one made the lowest empty state another band's, and moved the d states' centre up by up to 0.4 eV and the anion's p down by up to 0.6 in the five where those were compared, while another choice of orbitals often changes a share by 10 to 60% of itself."}, "notes": ["Our DFT code projects the states on free atoms' orbitals, made orthogonal by Löwdin's method, and our own script averages over energy, so counts and shares are approximate.", "A shell's centre is the mean energy of the middle 80% of its filled states, over all its element's atoms, and its marks are the means around their 10% and 90% points. Its count includes its share of the bonds, so a formally empty shell has one too.", "What a shell has below the lowest energy that is counted, as in the 2s bands of N, O and F, is left out, so its count can be short.", "Energies are from the valence-band top, and states are counted down to −12 eV, or −17 for Ba 5p. A shell may have gaps between its marks, so its centre is a mean and needn't be a level. Weight in a distant band can pull a mark far out, and the centre too.", "The U lowers the filled states of the shell that it acts on and raises the empty ones, so these figures depend on its size.", "The shares of the highest filled and the lowest empty state are means over any states that are degenerate with them. Those within 0.3 eV can differ, since a flatter band nearby can outweigh that state.", "The rest of the states lies in shells that aren't named, such as most elements' outer s, or in no orbital, as between the atoms. Most metals' empty p shells aren't projected on, so their neighbours' counts and shares take in part of that weight.", "The empty d shell of Ba is projected on for the shares, and not for the counts.", "The d shells of Ba and Y are wide enough to take in part of the neighbours' states, so their weight in the filled states can be too high.", "These states are calculated without spin–orbit coupling, which would split Ba 5p.", "The remaining notes are on the crystal's structure and ground state.", "In our tests on oxides, the gap in r²SCAN with a U missed measured ones by 0.5 eV on average, and was about as often too wide as too narrow.", "r²SCAN+U can choose the wrong magnetic order, or give one to a crystal that really has none."], "caution": "The crystal's structure or ground state is in some doubt; see the notes after the results.", "structure": {"cell": {"a": 8.117, "b": 12.127, "c": 6.06}, "sites": [["Ba", "4c", 0.2276, 0.1071, 0], ["Ba", "4c", 0.2378, 0.3685, 0.4735], ["Y", "2a", 0, 0.3738, 0.9747], ["Y", "2b", 0.5, 0.1253, 0.502], ["Fe", "2a", 0, 0.1379, 0.485], ["Fe", "2b", 0.5, 0.3408, 0.9761], ["O", "2a", 0, 0.0199, 0.2951], ["O", "2a", 0, 0.2364, 0.729], ["O", "2a", 0, 0.2534, 0.2499], ["O", "2a", 0, 0.4873, 0.698], ["O", "2b", 0.5, 0.0198, 0.7909], ["O", "2b", 0.5, 0.2529, 0.2154], ["O", "2b", 0.5, 0.2912, 0.6982], ["O", "4c", 0.2276, 0.1286, 0.5083], ["O", "4c", 0.2929, 0.3939, 0.9911]], "relaxed_in": "r²SCAN+U (U = 2.5 eV on Fe)", "starting_structure": "a measured one from the Crystallography Open Database"}, "values": {"filled_shells": {"Ba 5p": {"electrons_per_atom": 5.9, "centre_eV": -11.13, "lower_mark_eV": -11.4, "upper_mark_eV": -10.4}, "Y 4d": {"electrons_per_atom": 1.3, "centre_eV": -2.58, "lower_mark_eV": -6.4, "upper_mark_eV": -1.3}, "Fe 3d": {"electrons_per_atom": 5.7, "centre_eV": -5.35, "lower_mark_eV": -6.6, "upper_mark_eV": -1.8}, "O 2p": {"electrons_per_atom": 5.1, "centre_eV": -2.11, "lower_mark_eV": -4.2, "upper_mark_eV": -0.8}}, "shares_within_0.3_eV_of_the_valence_band_top_percent": {"O 2p": 81, "Fe 3d": 13, "Y 4d": 1, "Ba 5d": 1, "the rest": 5}, "shares_within_0.3_eV_of_the_conduction_band_bottom_percent": {"O 2p": 61, "Fe 3d": 30, "Y 4d": 2, "Ba 5d": 1, "the rest": 5}, "shares_of_the_highest_filled_state_percent": {"O 2p": 79, "Fe 3d": 15, "Y 4d": 1, "the rest": 5}, "shares_of_the_lowest_empty_state_percent": {"O 2p": 58, "Fe 3d": 32, "Y 4d": 3, "Ba 5d": 2, "the rest": 6}}, "ground_state": {"method": "r²SCAN+U", "program": "our DFT code", "energy_above_hull_meV_per_atom": 12, "magnetic_order": "ferrimagnetic"}, "notes_on_the_results": {"notes": ["The highest energy at which Ba 5p holds most of the states is −10.75 eV, and the next band begins 3.90 eV above that.", "The remaining notes are on the crystal's structure and ground state.", "The electrons with a U may settle in several states, and this is the lowest that a search found in this cell."]}, "run_times": {"this_property": ["Our DFT code, r²SCAN+U single point with density of states, 2 runs (38 atoms, 60 k-points, 315-point k-mesh for the density of states, spin-polarised): 5.0 to 6.7 min each on 16 vCPUs (AMD EPYC).", "Of these, the runs added for the analysis of the shells (methods run: r²SCAN+U) used 79 vCPU-minutes.", "Of these, the runs added for the analysis of the band edges (methods run: r²SCAN+U) used 1.8 vCPU-hours.", "A calculation may also rest on runs that weren't added for it."]}}